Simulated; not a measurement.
{"formula": "YScCu", "space_group": "Pnma", "property": "electric field gradients and quadrupole couplings", "method": {"name": "r²SCAN", "program": "dft", "known_error": "In our tests on 74 crystals, 83 quadrupole couplings of various elements lay typically 10% from the measured ones, and within 25% four times in five, though small ones can be far off."}, "notes": ["The gradients are for atoms at rest. Vzz is the tensor's principal value of largest size. A coupling is the size of eQVzz/h, for the isotope's tabulated quadrupole moment Q (Stone, IAEA, INDC(NDS)-0833, 2021)."], "caution": "Some of these results are doubtful; see the notes after them.", "structure": {"cell": {"a": 6.907, "b": 4.733, "c": 8.175}, "sites": [["Y", "4c", 0.0285, 0.25, 0.1732], ["Sc", "4c", 0.1347, 0.25, 0.5812], ["Cu", "4c", 0.2602, 0.25, 0.895]], "relaxed_in": "r²SCAN", "starting_structure": "a guess, made by putting other elements into another crystal's structure, and relaxing or resizing it with learned potentials"}, "values": {"sites": {"Y": {"Vzz_1e21_V_per_m2": 3.11, "asymmetry": 0.89}, "Sc": {"Vzz_1e21_V_per_m2": 1.16, "asymmetry": 0.39, "isotope": "45Sc", "quadrupole_coupling_size_MHz": 6.19, "highest_NQR_line_MHz": 1.31}, "Cu": {"Vzz_1e21_V_per_m2": 4.84, "asymmetry": 0.79, "Vzz_axis": "at 25° to its shortest bond (to Sc)", "isotope": "63Cu", "quadrupole_coupling_size_MHz": 25.8, "highest_NQR_line_MHz": 14.2}}}, "ground_state": {"method": "r²SCAN", "program": "dft", "energy_above_hull_meV_per_atom": 0, "magnetic_order": "none"}, "notes_on_the_results": {"notes": ["By Löwdin's projections, Cu's d orbitals hold 9.66 electrons, and dxy + dx²−y² − (dxz + dyz)/2 − dz² is 0.00, with z along the axis of Vzz. These counts move charge from anions to cations, so they compare only between sites with like neighbours, and to about 0.03 electron. A positive imbalance makes Vzz more positive, but uneven p orbitals, which aren't counted, often outweigh it.", "At Y and Sc, a coarser mesh of k-points may change the gradient by up to a quarter, or by 0.04 × 10²¹ V/m² where it is small.", "Where the asymmetry is near 1, Vzz's sign and axis say little.", "The remaining notes are on the crystal's structure and ground state.", "Learned potentials relaxed some other structures of this formula and put them higher, and DFT didn't calculate them, so one may still be lower."]}, "run_times": {"this_property": ["r²SCAN single point with electric field gradients (12 atoms, 700 k-points): 20 s on 16 vCPUs (Intel Xeon).", "r²SCAN single point with electric field gradients (12 atoms, 324 k-points): 37 s on 4 vCPUs (AMD EPYC).", "r²SCAN single point (12 atoms, 324 k-points): 50 s on 4 vCPUs (AMD EPYC).", "Together these used 11 vCPU-minutes."]}}